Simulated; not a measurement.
{"formula": "LaMg2TaN4", "space_group": "Pmn2_1", "property": "effective masses", "method": {"name": "r²SCAN without spin–orbit coupling or phonons, as the bare bands' conductivity masses, averaged over each edge's carriers at 300 K", "program": "The DFT code and BoltzTraP2 26.3.1", "known_error": "In our tests against HSE06 with spin–orbit coupling, r²SCAN's mean masses were 8% off for the electrons of 12 semiconductors and 13% off for the holes of nine, which were mostly too light."}, "notes": ["A carrier's mass is the harmonic mean over directions.", "The distance to the next band is the least at one k-point, among the states within 0.1 eV of the edge.", "Coordinates of k are in the reciprocal axes of the conventional cell.", "The remaining notes are on the crystal's structure and ground state.", "The gap in r²SCAN is typically 20 to 30% too narrow, by our tests."], "structure": {"cell": {"a": 7.399, "b": 5.925, "c": 5.478}, "sites": [["La", "2a", 0, 0.1785, 0], ["Mg", "4b", 0.2493, 0.3316, 0.4849], ["Ta", "2a", 0, 0.8061, 0.4801], ["N", "2a", 0, 0.1348, 0.5342], ["N", "2a", 0, 0.7853, 0.1264], ["N", "4b", 0.2159, 0.6612, 0.6066]], "relaxed_in": "r²SCAN", "starting_structure": "a calculated one from the Alexandria database"}, "values": {"electron_mass_mₑ": 0.57, "electron_masses_by_direction_mₑ": {"along a": 0.43, "along b": 0.67, "along c": 0.7}, "electron_density_of_states_mass_mₑ": 0.58, "effective_density_of_conduction_states_at_300_K_per_cm3": 1.1e+19, "conduction_bottom_at": "Γ", "distance_to_the_next_conduction_band_eV": 0.42, "hole_mass_mₑ": 1.8, "hole_masses_by_direction_mₑ": {"along a": 0.76, "along b": 3.5, "along c": 13}, "hole_density_of_states_mass_mₑ": 3.2, "effective_density_of_valence_states_at_300_K_per_cm3": 1.4e+20, "valence_top_at": "zone-boundary point k = (0, 0.5, 0)", "distance_to_the_next_valence_band_eV": 0.04}, "ground_state": {"method": "r²SCAN", "program": "dft", "energy_above_hull_meV_per_atom": 15, "magnetic_order": "none"}, "run_times": {"this_property": ["r²SCAN single point with band energies, 2 runs (16 atoms, 36 k-points): 19 s (bands at 35 k-points) and 27 s (bands at 45 k-points) on 4 vCPUs (AMD EPYC).", "r²SCAN single point with band energies, 4 runs (16 atoms, 36 k-points): from 18 s to 24 s (both of those: bands at 320 k-points) on 16 vCPUs (AMD EPYC), summing to 87 s.", "BoltzTraP2, band interpolation and Boltzmann transport (16 atoms, 5 bands, 532 irreducible k-points): 15 s on 4 vCPUs (AMD EPYC).", "Together these used 27 vCPU-minutes."]}}